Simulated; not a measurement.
{"formula": "SrYAgS3", "space_group": "P2_1/m", "property": "relaxed structure and formation energy", "method": {"name": "r²SCAN", "program": "dft", "known_error": "On compounds other than oxides and halides in our tests, it missed measured formation enthalpies by 0.06 eV per atom and volumes by 1.6% on average. Its competing phases and elements may have used any of our builds. Put on one zero, their energies agreed within 0.13 meV per atom in nine of ten, but about one magnetic run in fifty ended in another state."}, "notes": ["A learned potential took the relaxation's first steps, and DFT finished it. No distortion of lower symmetry was looked for, except any that an order of spins or orbitals brings, so the crystal may be unstable against one.", "The hull is built from a list of measured and predicted phases of these elements, in the same method. Most of those were relaxed by a learned potential and then loosely by DFT, which in a few left the potential's cell as it was.", "In our tests the cohesive energies of 22 transition metals missed by 0.4 eV per atom on average, and a compound carries its elements' errors in proportion.", "A label such as S1 counts that element's sites, in the structure's order.", "r²SCAN puts Cu's and Ag's filled d levels too high, so such a compound's gap is typically 0.6 to 1.1 eV too narrow, and can close."], "structure": {"cell": {"a": 8.208, "b": 4.027, "c": 8.9, "beta": 104.22}, "sites": [["Ag", "2e", 0.0955, 0.25, 0.0861], ["Sr", "2e", 0.1981, 0.25, 0.7373], ["Y", "2e", 0.6732, 0.25, 0.6651], ["S", "2e", 0.1042, 0.25, 0.3708], ["S", "2e", 0.5606, 0.25, 0.346], ["S", "2e", 0.7456, 0.25, 0.986]], "relaxed_in": "r²SCAN", "before_relaxation": {"source": "a calculated one from the Alexandria database", "space_group": "P2_1/m", "cell": {"a": 8.234, "b": 4.04, "c": 8.937, "beta": 104.04}, "sites": [["Ag", "2e", 0.0971, 0.25, 0.0883], ["Sr", "2e", 0.1969, 0.25, 0.7371], ["Y", "2e", 0.6727, 0.25, 0.6648], ["S", "2e", 0.1049, 0.25, 0.3725], ["S", "2e", 0.5613, 0.25, 0.3459], ["S", "2e", 0.7451, 0.25, 0.9862]]}}, "values": {"formation_energy_eV_per_atom": -1.858, "energy_above_hull_meV_per_atom": 22, "cohesive_energy_eV_per_atom": 4.8, "band_gap_eV": 1.39, "gap_is_direct": false, "least_direct_gap_eV": 1.42, "density_g_per_cm3": 4.43, "volume_Å3_per_atom": 23.76, "magnetic_order": "none", "dimensions_of_bonding": 3, "is_polar": false, "nearest_neighbours_Å": {"Ag–S": 2.52, "Y–S": 2.76, "Sr–S": 3.04}, "neighbours": {"Ag": "4 S (1 at 2.52, 2 at 2.56 and 1 at 2.79 Å), 2 Ag at 2.77 Å and 2 Y at 3.24 Å [AgS₄ tetrahedron, uneven bonds, angles 95 to 118°]", "Sr": "7 S (2 at 3.04, 2 at 3.13 and 3 at 3.16 Å)", "Y": "6 S (1 at 2.76, 3 at 2.77 and 2 at 2.79 Å) and 2 Ag at 3.24 Å [YS₆ octahedron, angles 85 to 98°]", "S1": "1 Ag at 2.52 Å, 2 Y at 2.79 Å and 3 Sr at 3.16 Å", "S2": "3 Y (1 at 2.76 and 2 at 2.77 Å) and 2 Sr at 3.04 Å", "S3": "3 Ag (2 at 2.56 and 1 at 2.79 Å), 1 Y at 2.77 Å and 2 Sr at 3.13 Å"}, "shortest_distances_of_other_pairs_Å": {"Ag–Sr": 3.41}, "lowest_mixture_of_other_formulas": [{"formula": "SrY2S4", "space_group": "Pnma", "share_of_atoms": 0.467, "formation_energy_eV_per_atom": -2.462, "structure_is_from": "the Materials Project"}, {"formula": "Sr2YAg5S6", "space_group": "C2/m", "share_of_atoms": 0.467, "formation_energy_eV_per_atom": -1.215, "structure_is_by_analogy": true}, {"formula": "SrS", "space_group": "Fm-3m", "share_of_atoms": 0.067, "formation_energy_eV_per_atom": -2.464, "structure_is_from": "the Materials Project"}], "energy_above_that_mixture_meV_per_atom": 22}, "notes_on_the_results": {"notes": ["Through its 4 S, Ag shares edges with 2 Ag, 3 Sr and 2 Y, and corners with 2 Ag (Ag–S–Ag 103°), 3 Sr and 1 Y. Through its 7 S, Sr shares faces with 2 Sr, edges with 3 Ag, 2 Sr and 4 Y, and corners with 3 Ag and 6 Y. Through its 6 S, Y shares edges with 2 Ag, 4 Sr and 4 Y, and corners with 1 Ag and 6 Sr.", "The formation energy is relative to fcc Ag, fcc Sr (ferromagnetic in r²SCAN, unlike the real metal; the moments lower that metal by about 8 meV per Sr atom), hcp Y (ferromagnetic in r²SCAN, unlike the real metal; the moments lower that metal by about 40 meV per Y atom) and orthorhombic S₈.", "Another structure of this formula, one from OQMD in space group C2/m, lies 19 meV per atom below the crystal. That structure has a formation energy of −1.876 eV per atom and 23.3 Å³ per atom, and is listed with 12 atoms in its primitive cell. On its own mesh of k-points, that structure's gap is 1.2 eV in r²SCAN.", "No moments survive from a start with parallel spins.", "The band gap is indirect, from Γ to the zone-boundary point k = (0, 0, 0.5). The least direct gap lies at the zone-boundary point k = (0, 0, 0.5). Here k is in the reciprocal axes of the conventional cell."]}, "run_times": {"relaxation_and_ground_state": ["The learned potential PET-MAD, first guess at the structure, which DFT may not use (12 atoms): 15 s on 4 vCPUs (AMD EPYC).", "r²SCAN single point, 2 runs (12 atoms): 13 s (36 k-points, spin-polarised) and 22 s (144 k-points) on 4 vCPUs (AMD EPYC).", "r²SCAN relaxation (12 atoms, 36 k-points, 6 steps): 17 s on 4 vCPUs (AMD EPYC).", "r²SCAN single point with band energies (12 atoms, 36 k-points, bands at 84 k-points): 13 s on 16 vCPUs (AMD EPYC).", "r²SCAN single point with band energies (12 atoms, 36 k-points, bands at 21 k-points): 14 s on 4 vCPUs (AMD EPYC).", "Together these used 8.9 vCPU-minutes."]}}